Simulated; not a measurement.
{"property": "binding of a point defect to a dislocation", "host": "GaAs", "host_structure": "zinc-blende", "dislocation": "Frank partial of vacancy type", "burgers_vector": "1/3⟨111⟩, 3.27 Å long", "line": "⟨110⟩", "fault_plane": "{111}", "core": "Ga core", "form": "a bonding that the learned potential proposed, split or spread over 8 Å", "defect": "Cd in place of Ga", "series": ["Substitutes for Ga, and its vacancy, at the Frank partial of vacancy type (Ga core) in GaAs, by defect", "Cd in place of Ga at the dislocations of GaAs, by dislocation"], "definition": "The defect's energy in the perfect crystal less that at its best place found at the core, each over the same cell without it, so that a positive value means attraction. The defect is defined by the atoms added and removed, and may take any shape. The main value has the Fermi level at the middle of each method's own gap, and on each side the charge that HSE06 makes stable there, among those found. The cores' own bands keep their filling.", "cell": "A periodic cell of 616 atoms, 16.0 Å long along the line, has two straight dislocations of opposite sign, joined by a ribbon of intrinsic stacking fault. Each lies 18 Å from the nearest other, and the cell was strained to cancel its mean stress, except along the line. The two cores are chemically unlike, and can carry opposite charges, which shifts each one's electrostatic potential. One dislocation takes the defect.", "method": "Plane-wave PAW DFT in our DFT code, at 0 K, with no vibrations or spin–orbit coupling. Every run has a cutoff of 330 eV (the middle of its fade, and below the program's default for many elements), with our DFT code's larger frozen core for As, and Gaussian smearing of 0.01 eV. r²SCAN relaxed the structures, at its own lattice. The values in HSE06 and a dielectric-dependent r²SCAN hybrid (8.6% exact exchange, which is 1/ε∞ in r²SCAN) are single points on those. Each supercell's energy follows our DFT code's search for lower electronic states, magnetic ones included. The reference is a perfect supercell of 576 atoms with the same length along the line. Forces are under 0.02 eV/Å, at the k-point (¼, ¼, ¼). Charged cells have Kumagai and Oba's correction, with r²SCAN's static permittivity (a mean of 13.7), and the two cells are aligned by the potential at the atoms farthest from the cores. A charge counts only where our own test finds its carriers bound to the defect, and not spread through the cell or along a core. A carrier that only a hybrid's own relaxation would trap is missed.", "search": "At the core the learned potential PET-MAD made 62 relaxations, from unlike sites and from random leaps. At each charge of the main search another learned potential relaxed 42 starts. DFT relaxed 24 structures: the lowest of those and some sites picked for their strain or bonding, and at other charges its own lowest and some with a bond opened. The perfect crystal was searched likewise, with 4 in DFT.", "known_errors": "This kind of calculation missed its small check against measurements. In Si, r²SCAN binds neutral O 44% and neutral B 90% more strongly than measured, and neutral Au 53% more weakly, though measurements average over sites. A weaker check of sites, mostly against images of nitride alloys, passed with 9 of 10: in eight cases in GaN, AlN and diamond (four from one experiment) r²SCAN puts the solute on the observed side of the core, as its size alone would, and in GaN it picks the dislocation that gathers more Al, but not the one that gathers more Mg. Binding energies in other hosts, and the charge levels, are unchecked. In 15 repeats, a cell with 1.8 times the atoms changed r²SCAN's binding by 0.025 eV (3%) on average, and by up to 0.08 eV (20%) for a charged dopant in GaAs. In 5, a longer line changed it by 0.016 eV (1%) on average. In 29 random cases, two searches from different seeds, one twice as wide and neither with exchanges of atoms, gave main values within 0.05 eV in 25. For a vacancy and an interstitial in SiC they differed by 0.6 and 0.7 eV (19 and 66%). In 6 cases the energy at some charge differed by over 0.1 eV, so the other charges and the levels are less sure. On 67 bindings in 14 semiconductors, r²SCAN in VASP differed by 0.024 eV (2%) on average, and at most by 0.18 eV (43%), for Cu in InP. That leaves out five in which VASP ended in another spin state, and those in which it gave no value. In 58 tests of r²SCAN, PBEsol and RPBE on small cells, these settings gave forces within 0.5% of those at 600 eV with the default cores.", "doubts": ["A charged defect's binding here includes the electrostatic potential of a charged line, which depends on the distance to the other core, and in a real crystal on its screening."], "charge": {"at_the_core": -1, "in_the_perfect_crystal": -1}, "binding_energy_eV": {"r²SCAN": 0.69, "HSE06": 0.71, "dielectric-dependent r²SCAN hybrid": 0.72}, "agreement": "All find attraction. They span 0.03 eV, or 4% of their mean size.", "by_charge": {"+3": {"r²SCAN at the core": "3 As + 2 Ga at 2.55–3.16 Å, 0.0 μB, but not stable while the clean core is neutral, so the core itself may hold these carriers", "r²SCAN in the perfect crystal": "not calculated"}, "+2": {"r²SCAN at the core": "3 As + 1 Ga at 2.54–2.85 Å, 1.0 μB, but not stable while the clean core is neutral, so the core itself may hold these carriers", "r²SCAN in the perfect crystal": "not calculated"}, "+1": {"r²SCAN at the core": "3 As + 2 Ga at 2.53–3.15 Å, 0.0 μB", "r²SCAN in the perfect crystal": "leaves holes in a band"}, "0": {"r²SCAN at the core": "3 As + 1 Ga at 2.52–2.87 Å, 1.0 μB", "r²SCAN in the perfect crystal": "leaves holes in a band"}, "−1": {"r²SCAN at the core": "4 As at 2.63–2.68 Å, 0.0 μB", "r²SCAN in the perfect crystal": "4 As at 2.58 Å, 0.0 μB", "binding_eV": {"r²SCAN": 0.69, "HSE06": 0.71}}}, "charge_levels": {"about": "Transitions between the charges that count, in eV above the perfect crystal's valence edge, so with no shallow, hydrogen-like ones. HSE06 has only the charges that r²SCAN makes stable, or nearly so, in or near its gap, at the core or in the crystal. The core's are given only within the window in which the clean core stays neutral, as judged by the clean array's bands and by opening a bond to trap two carriers.", "r²SCAN": {"crystal's_gap": 0.96, "in_the_perfect_crystal": "none found", "window": [0.09, 0.85], "at_the_core": {"+1/−1": 0.17}, "binding_eV_with_the_Fermi_level_at_the_window's_ends": [0.86, 0.69]}, "HSE06": {"crystal's_gap": 1.36, "in_the_perfect_crystal": "none found", "window": [0.1, 1.22], "at_the_core": {"+1/−1": 0.35}, "binding_eV_with_the_Fermi_level_at_the_window's_ends": [1.2, 0.71]}}, "by_place": {"about": "r²SCAN's binding at each unlike place that it relaxed, with the charge −1 there and in the perfect crystal.", "columns": ["x from the core's middle (Å)", "y", "the clean site's volume (% over the crystal's)", "nearest atoms", "binding (eV)"], "rows": [[5.2, -1.4, 13.6, "4 As at 2.63–2.68 Å", 0.69], [5.2, -1.4, 12.8, "4 As at 2.62–2.68 Å", 0.65], [0.9, -0.2, 9.4, "1 Ga + 3 As at 2.46–2.96 Å", 0.32], [-6.7, 13.2, -0.2, "4 As at 2.57–2.58 Å", 0.02, "between the dislocations"], [-3.5, 3.3, -5.7, "4 As at 2.53–2.57 Å", -0.39]]}, "structures_in_r²SCAN": {"about": "Of the main states. Atoms are given in Å from the guest, with z along the line, and at the core y normal to {111}. The crystal's nearest neighbours are 2.45 Å apart. A Löwdin charge depends on its basis, and suits only a comparison of the two places.", "clean_core": {"period_ang": 8.02, "in_8.02_ang_of_line": {"rings_of_3_4_5_or_7_atoms": {"4": 2, "5": 7, "7": 6}, "atoms_without_their_four_usual_neighbours": {"As bonded to 5 Ga": 2, "Ga bonded to 3 As and 1 Ga": 6}}, "shortest_and_longest_bonds_ang": {"Ga–As": [2.38, 2.72], "Ga–Ga": [2.4, 2.47]}, "least_and_greatest_bond_angle_deg": [75, 157]}, "at_the_core": {"ang_from_the_core's_middle": 5.4, "side": "away from the extra half-plane (stretched)", "clean_site's_Voronoi_volume_percent_over_the_crystal's": 13.6, "clean_site's_neighbours": {"As": 4}, "electron's_potential_energy_at_the_clean_site_over_the_far_atoms'_eV": -0.22, "nearest_atoms": "4 As at 2.63–2.68 Å", "ang_off_its_site": 0.15, "host_atoms_that_moved_over_0.3_bonds": 0, "Lowdin_charge_e": 1.25, "moment_added_to_the_cell_muB": 0.0, "charge_correction_eV": 0.05, "atoms": ["Cd 0.00 0.00 0.00", "As 1.34 -0.96 -2.05", "As 1.34 -0.96 2.05", "As 0.08 2.68 -0.01", "As -2.17 -1.57 -0.01", "Ga 0.13 -0.18 4.01", "Ga 0.13 -0.18 -4.01", "Ga -3.46 -1.13 1.98", "Ga 1.38 3.38 1.98", "Ga -3.46 -1.13 -2.00", "Ga 1.38 3.38 -2.00", "Ga 3.65 -0.07 -2.02", "Ga 3.65 -0.07 2.04", "Ga 1.31 -3.45 -2.02", "Ga 1.31 -3.45 2.03", "Ga -2.09 3.88 -0.02"]}, "in_the_perfect_crystal": {"nearest_atoms": "4 As at 2.58 Å", "ang_off_its_site": 0.0, "host_atoms_that_moved_over_0.3_bonds": 0, "Lowdin_charge_e": 1.29, "moment_added_to_the_cell_muB": 0.0, "charge_correction_eV": 0.06, "atoms": ["Cd 0.00 0.00 0.00", "As 1.22 -0.86 2.10", "As 1.22 -0.86 -2.10", "As 0.00 2.58 0.00", "As -2.43 -0.86 0.00", "Ga 0.03 -0.02 4.02", "Ga 0.03 -0.02 -4.02", "Ga -3.50 -0.02 -2.00", "Ga -3.50 -0.02 2.00", "Ga -1.15 3.31 2.00", "Ga -1.15 3.31 -2.00", "Ga 2.31 3.31 0.00", "Ga -2.35 -3.28 0.00", "Ga 3.48 -0.02 2.03", "Ga 3.48 -0.02 -2.03", "Ga 1.18 -3.28 2.03", "Ga 1.18 -3.28 -2.03"]}}, "run_times": ["r²SCAN relaxation of the host alone in the dipole's cell, with a search for lower electronic states, in our DFT code (616 atoms): 56 s on one H200.", "a search of a defect's sites and shapes, with the learned potential PET-MAD, 2 runs (576 to 616 atoms): 208 to 239 s each on 16 vCPUs (AMD EPYC, AMD EPYC 9755).", "r²SCAN relaxation of the defect in the dipole's cell, with a search for lower electronic states, in our DFT code, 24 runs (616 atoms): 55 to 129 s each on one H100.", "relaxations with a learned potential, and not DFT, 8 runs (576 to 616 atoms): 4 to 10 s each on one shared H100.", "r²SCAN relaxation of the host after the guest has left, in the dipole's cell, with a search for lower electronic states, in our DFT code, 2 runs (616 atoms): 71 to 72 s each on one H100.", "HSE06 single point of the defect in the dipole's cell, with a search for lower electronic states, in our DFT code, 4 runs (616 atoms): 116 to 130 s each on one H100.", "HSE06 single point of the host alone in the dipole's cell, with a search for lower electronic states, in our DFT code (616 atoms): 108 s on one H200.", "r²SCAN relaxation of carriers that the clean core traps, in the dipole's cell, with a search for lower electronic states, in our DFT code, 2 runs (616 atoms): 59 to 102 s each on one H200.", "HSE06 single point of carriers that the clean core traps, in the dipole's cell, with a search for lower electronic states, in our DFT code (616 atoms): 102 s on one H200.", "dielectric-dependent r²SCAN hybrid single point of the defect in the dipole's cell, with a search for lower electronic states, in our DFT code (616 atoms): 179 s on one H100.", "dielectric-dependent r²SCAN hybrid single point of the host alone in the dipole's cell, with a search for lower electronic states, in our DFT code (616 atoms): 134 s on one H200.", "r²SCAN relaxation of the host alone in the perfect supercell, with a search for lower electronic states, in our DFT code (576 atoms): 41 s on one H100.", "r²SCAN relaxation of the defect in the perfect supercell, with a search for lower electronic states, in our DFT code, 4 runs (576 atoms): 44 to 88 s each on one H100.", "HSE06 single point of the defect in the perfect supercell, with a search for lower electronic states, in our DFT code (576 atoms): 101 s on one H100.", "HSE06 single point of the host alone in the perfect supercell, with a search for lower electronic states, in our DFT code (576 atoms): 87 s on one H200.", "dielectric-dependent r²SCAN hybrid single point of the defect in the perfect supercell, with a search for lower electronic states, in our DFT code (576 atoms): 128 s on one H100.", "dielectric-dependent r²SCAN hybrid single point of the host alone in the perfect supercell, with a search for lower electronic states, in our DFT code (576 atoms): 114 s on one H200."]}